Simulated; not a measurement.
{"formula": "Ca2YRuO6", "space_group": "P2_1/c", "property": "refractive index and optical absorption", "method": {"name": "r²SCAN by independent particles, moved to HSE06's gap, without excitons, local fields, phonons or spin–orbit coupling", "program": "dft", "known_error": "We have no test on magnets, and in our tests on 54 other crystals with direct gaps over 1.2 eV, it missed the refractive index measured below the gap by 3% on average."}, "notes": ["The onsets share the error of HSE06's gap. In our one test on a magnet of a 4d or 5d metal HSE06's gap was about 2 eV wider than the measured one, and in 44 magnetic insulators of 3d metals it missed by 0.7 eV on average.", "The remaining notes are on the crystal's structure and ground state.", "r²SCAN can choose the wrong magnetic order, or give one to a crystal that really has none."], "caution": "Some of these results are doubtful; see the notes after them.", "values": {"refractive_index_at_long_wavelengths": 2.21, "electronic_permittivity": 4.9, "refractive_index_at_589_nm": 2.35, "refractive_index_at_589_nm_by_polarisation": {"at 50° from a": 2.31, "at 26° from c": 2.34, "at 23° from b": 2.39}, "birefringence_at_long_wavelengths": 0.047, "birefringence_at_589_nm": 0.075, "abbe_number": null, "onset_of_direct_absorption_at_1_per_μm_eV": 2.92, "onset_above_band_gap_eV": 0.45, "onset_of_direct_absorption_at_10_per_μm_eV": 3.12, "direct_absorption_at_589_nm_per_μm": 0, "efficiency_of_an_ideal_solar_cell_0.5_μm_thick_by_direct_absorption_percent": 5.4}, "structure": {"cell": {"a": 5.54, "b": 5.765, "c": 9.664, "beta": 124.46}, "sites": [["Ca", "4e", 0.2653, 0.0569, 0.7486], ["Y", "2a", 0, 0, 0], ["Ru", "2d", 0.5, 0, 0.5], ["O", "4e", 0.159, 0.0442, 0.2686], ["O", "4e", 0.269, 0.6851, 0.0539], ["O", "4e", 0.3838, 0.2178, 0.0624]], "relaxed_in": "r²SCAN", "starting_structure": "a calculated one from the Alexandria database"}, "ground_state": {"method": "r²SCAN", "program": "dft", "energy_above_hull_meV_per_atom": 8, "magnetic_order": "antiferromagnetic"}, "notes_on_the_results": {"notes": ["Every transition is moved up by 1.29 eV, which makes the least direct gap 2.47 eV, as in HSE06. That is also its band gap, to within 0.02 eV.", "The transition across r²SCAN's least direct gap is forbidden or nearly so: its Kane energy 2|p|²/m is under 0.01 eV. No transition at that point up to 3.0 eV higher has a mean Kane energy of 1 eV.", "Direct absorption that is under 1 per μm, but can still matter in a thick piece, begins at the least direct gap of 2.47 eV.", "Some polarisation reaches 1 per μm at 2.88 eV, and at 3.00 eV all of them do, a spread of 0.12 eV. The first polarisation lies at 17° from b and the last at 7° from c, 87° apart.", "Up to 9 eV, the mean ε₂, smoothed, has peaks of 3.8 at 3.2 eV, 6.2 at 4.4 eV and 6.2 at 8.7 eV.", "The mean index rises by 0.1421 from 656 to 486 nm, for an Abbe number of 9.5, which doesn't count, since the crystal absorbs at or near those wavelengths.", "Sunlight (AM1.5G) offers 6.7 mA/cm² above the band gap of 2.46 eV, of which a film 500 nm thick on a mirror, with no reflection at its front, absorbs 2.7. With only the radiative loss of a perfect absorber with that gap, a film's efficiency would be 5.4%. That is as uncertain as the absorption near the edge.", "The shift exceeds the gap that it corrects, so the strength of the absorption near the edge is uncertain. Where that absorption is strong, the index is uncertain too, even at long wavelengths. In a magnet one shift for all transitions is crude, and those within an ion's own shell, which colour many such crystals, are missing.", "The remaining notes are on the crystal's structure and ground state.", "Without a U, the gap in r²SCAN of a compound with moments on an open d shell can be several times too narrow.", "The ground state leaves out spin–orbit coupling, which is strong on Ru, and can change or remove the moments, and with them the order and any gap."]}, "run_times": {"this_property": ["HSE06 single point with band energies (40 atoms, 16 k-points, bands at 1 k-point, spin-polarised): 61 s on 32 vCPUs (AMD EPYC).", "r²SCAN single point with independent-particle optics, 2 runs (40 atoms, 96 k-points, spin-polarised): 2.9 min (1 k-point for the optics, 130 empty bands) and 85 min (193 empty bands) on 16 vCPUs (AMD EPYC).", "Together these used 24 vCPU-hours."]}}